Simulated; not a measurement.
{"formula": "Ba2Pd6GeSb", "space_group": "C2/m", "property": "orbital make-up of the electronic states", "method": {"name": "r²SCAN, with Löwdin's projections of the states", "program": "our DFT code", "known_error": "In our tests on 61 crystals, our DFT code and VASP agreed within 0.05 eV on a centre and 1 point on a share nine times in ten, but another choice of orbitals often changes a share by 10 to 60% of itself, and typically moves a centre by 0.1 eV, or by 0.3 for an early metal's d and 0.7 for a metal's p."}, "notes": ["Our DFT code projects the states on free atoms' orbitals, made orthogonal by Löwdin's method, and our own script averages over energy, so counts and shares are approximate.", "A shell's centre is the mean energy of the middle 80% of its filled states, over all its element's atoms, and its marks are the means around their 10% and 90% points. Its count includes its share of the bonds, so a formally empty shell has one too.", "Energies are from the Fermi level, and states are counted down to −12 eV, or −17 for Ba 5p, Ge 4s, Ge 4p, Sb 5s and Sb 5p. A shell may have gaps between its marks, so its centre is a mean and needn't be a level. Weight in a distant band can pull a mark far out, and the centre too.", "Densities of states are of both spins, and are converged to about 5%, except beside narrow peaks and in dips. Those at the Fermi level are averaged over about 0.1 eV, so beside a steep edge they take in its tail.", "The rest of the states lies in shells that aren't named, such as most elements' outer s, or in no orbital, as between the atoms. Most metals' empty p shells aren't projected on, so their neighbours' counts and shares take in part of that weight.", "The empty d shell of Ba is projected on for the shares, and not for the counts.", "The d shell of Ba is wide enough to take in part of the neighbours' states, so its weight at the Fermi level can be too high.", "These states are calculated without spin–orbit coupling, which would split Ba 5p and Sb 5p."], "values": {"filled_shells": {"Ba 5p": {"electrons_per_atom": 6.0, "centre_eV": -13.6, "lower_mark_eV": -13.7, "upper_mark_eV": -13.3}, "Pd 4d": {"electrons_per_atom": 9.5, "centre_eV": -2.81, "lower_mark_eV": -4.4, "upper_mark_eV": -1.5}, "Ge 4s": {"electrons_per_atom": 1.4, "centre_eV": -9.29, "lower_mark_eV": -9.8, "upper_mark_eV": -4.8}, "Ge 4p": {"electrons_per_atom": 3.0, "centre_eV": -3.21, "lower_mark_eV": -5.6, "upper_mark_eV": -0.5}, "Sb 5s": {"electrons_per_atom": 1.6, "centre_eV": -10.1, "lower_mark_eV": -10.5, "upper_mark_eV": -5.6}, "Sb 5p": {"electrons_per_atom": 3.8, "centre_eV": -3.26, "lower_mark_eV": -5.7, "upper_mark_eV": -0.5}}, "states_at_the_fermi_level_per_eV_per_atom": 0.42, "mean_states_per_eV_per_atom_in_ranges_from_the_fermi_level": {"−1.5 to 0 eV": 0.51, "−0.3 to 0 eV": 0.44, "0 to 0.3 eV": 0.37, "0 to 1.5 eV": 0.37}, "shares_at_the_fermi_level_percent": {"Pd 4d": 39, "Ge 4p": 18, "Sb 5p": 15, "Ba 5d": 11, "Sb 5s": 1, "the rest": 16}, "states_at_the_fermi_level_per_eV_per_atom_of_its_element": {"Ba 5d": 0.23, "Pd 4d": 0.27, "Ge 4s": 0.018, "Ge 4p": 0.74, "Sb 5s": 0.04, "Sb 5p": 0.62}}, "structure": {"cell": {"a": 12.301, "b": 5.793, "c": 8.359, "beta": 129.49}, "sites": [["Ba", "4i", 0.2534, 0, 0.7076], ["Pd", "4i", 0.2458, 0, 0.1239], ["Pd", "8j", 0.0315, 0.2438, 0.7888], ["Ge", "2a", 0, 0, 0], ["Sb", "2d", 0, 0.5, 0.5]], "relaxed_in": "r²SCAN", "starting_structure": "a calculated one from the Alexandria database"}, "ground_state": {"method": "r²SCAN", "program": "our DFT code", "energy_above_hull_meV_per_atom": 33, "magnetic_order": "none"}, "notes_on_the_results": {"notes": ["Within 1.5 eV of the Fermi level the density of states, per eV and atom and averaged over about 0.1 eV, is highest (1.32) at the lower end of that range. Within 1.5 eV of the Fermi level it is lowest (0.19) at −0.70 eV."]}, "run_times": {"this_property": ["Our DFT code, r²SCAN single point with density of states, 2 runs (10 atoms, 7×7×7 k-mesh, 13×13×13 k-mesh for the density of states): 58 to 67 s each on 16 vCPUs (AMD EPYC).", "Of these, the runs added for the analysis of the shells (methods run: r²SCAN) used 18 vCPU-minutes.", "Of these, the runs added for the analysis of the Fermi level (methods run: r²SCAN) used 15 vCPU-minutes.", "A calculation may also rest on runs that weren't added for it."]}}